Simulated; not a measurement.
{"material": "amorphous Si₇₆C₂₄ at 2.161 g/cm³", "family": "covalent amorphous films", "design": {"base": "Si", "second": "C", "second_percent": 24, "third": null, "third_percent": 0, "fourth": null, "fourth_percent": 0, "packing": 89}, "nominal_atomic_percent": {"C": 24.0, "Si": 76.0}, "method": "One cell of this glass, which learned potentials quenched from the melt and DFT then relaxed. One cell's values scatter about the glass's. Springs hindered gas molecules from forming while it was hot, and where there is Si they also hinder any O from bonding to C or H. The density is an input. So fast a quench leaves far more dangling bonds than a real film has, and the composition may really crystallise or unmix. VASP then calculated the cells in r²SCAN+rVV10 at one k-point, without spin. A cell counts as relaxed if no force is over 0.15 eV/Å. A learned potential proposes how the ions follow a strain or a field, and directions in which it slides are pinned. That can leave one cell's modulus a fifth too high. The moduli are Voigt's averages, an upper bound. Neighbours are counted within 0.4 Å of the sum of their covalent radii but not across four-membered rings, and their means are over the atoms other than hydrogen. The mean bond length averages each kind of bond's median, and leaves out bonds to hydrogen. The formation energy is from the elements' crystals and molecules, whose runs had their own cutoff and k-meshes, with no correction. The electrons' responses are plain r²SCAN's. The spectrum is of independent electrons on a finer mesh, with the empty bands raised by HSE06's shift. The index is at 633 nm, from ε∞ in a finite field, with that spectrum's dispersion. A defect's absorption can pull a cell's index below √ε∞.", "check_against_measurements": {"summary": "Against measurements on deposited films, at their measured densities, this method's mean error, and its root-mean-square error in a change, were: Young's modulus 15% high and 31% (9 cases, and 4 with no value); index 31% high and 76% (10 cases, and 7 with no value); dielectric constant κ 4% low and 23% (13 cases, and 1 with no value). Over amorphous materials of all sorts, they were 1% high and 2% for 50 bond lengths, and 1% high and 13% for 53 coordination numbers. The index did no better than predicting no change. No formation energy or thermal conductivity was compared.", "properties": {"Young's modulus": {"bar": "missed, with an error in a change of 31%, against a bar of 22% and 143% for predicting no change", "least_change_taken_as_resolved": "37%"}, "dielectric constant κ": {"bar": "missed, with an error in a change of 23%, against a bar of 15% and 40% for predicting no change", "least_change_taken_as_resolved": "27%"}, "mean bond length": {"bar": "missed, with an error in a change of 2.7% among films, against a bar of 2% and 22% for predicting no change", "least_change_taken_as_resolved": "4%"}, "mean coordination number": {"bar": "missed, with an error in a change of 13% (15% among films), against a bar of 10% and 69% for predicting no change", "least_change_taken_as_resolved": "17%"}}, "failed": {"refractive index": "an error in a change of 76%, against a bar of 3.5% and 18% for predicting no change"}}, "atoms_in_the_cell": {"C": 24, "Si": 76}, "density_g_per_cm3": 2.161, "youngs_modulus_gpa": 117.577, "mean_coordination": 3.86, "mean_bond_length_angstrom": 2.175, "formation_energy_ev_per_atom": 0.359, "pressure_gpa": -5.542, "bulk_modulus_gpa": 58.514, "shear_modulus_gpa": 50.458, "failures": [], "structure_from_the_learned_potential": {"cubic_cell_side_angstrom": 12.302, "positions_angstrom": {"C": [[1.896, 10.285, 8.8], [2.106, 4.779, 2.387], [0.562, 8.188, 9.779], [9.861, 2.245, 0.527], [0.876, 5.094, 9.606], [6.779, 2.252, 5.786], [2.441, 6.542, 11.773], [10.602, 5.747, 10.283], [1.954, 9.684, 11.904], [4.058, 11.604, 10.646], [12.109, 2.487, 10.671], [3.72, 8.469, 9.573], [11.966, 7.601, 0.201], [6.519, 5.581, 1.993], [5.621, 6.785, 11.512], [10.519, 3.086, 8.486], [2.128, 3.775, 7.103], [12.231, 4.705, 0.286], [0.491, 2.004, 1.431], [3.332, 1.755, 2.445], [3.961, 5.567, 9.033], [9.502, 5.99, 0.933], [2.541, 3.368, 11.959], [1.774, 6.905, 7.195]], "Si": [[6.626, 5.191, 6.983], [4.754, 6.418, 7.464], [11.646, 2.858, 0.167], [3.519, 0.645, 9.505], [10.266, 1.605, 5.04], [0.085, 7.659, 2.113], [2.031, 8.375, 8.589], [11.032, 1.475, 9.46], [8.872, 2.335, 9.288], [11.008, 6.026, 12.095], [4.946, 12.015, 12.203], [3.971, 6.864, 10.508], [1.503, 4.922, 11.435], [10.191, 5.813, 6.213], [5.793, 9.138, 3.412], [3.151, 0.083, 1.418], [5.594, 4.438, 3.264], [1.731, 1.941, 10.89], [6.415, 1.046, 4.324], [3.052, 10.106, 10.351], [10.912, 9.027, 0.822], [7.367, 1.374, 7.49], [5.336, 3.083, 6.684], [8.727, 7.753, 1.124], [3.046, 9.925, 1.142], [1.203, 7.974, 11.545], [7.166, 4.052, 5.02], [2.614, 11.63, 7.716], [3.641, 8.687, 4.575], [8.411, 6.677, 7.617], [7.646, 11.093, 6.87], [3.198, 3.296, 5.665], [0.268, 5.272, 2.085], [9.986, 0.662, 1.656], [10.191, 5.087, 2.534], [11.932, 1.175, 2.954], [5.166, 4.21, 9.748], [12.163, 6.832, 7.044], [7.387, 9.012, 8.184], [8.887, 6.465, 9.882], [8.436, 8.796, 10.327], [8.818, 5.674, 4.308], [4.447, 3.643, 11.898], [8.305, 2.715, 11.807], [12.006, 6.61, 9.338], [5.293, 2.066, 8.758], [1.086, 12.091, 4.258], [0.815, 0.359, 6.57], [3.114, 6.718, 5.777], [9.673, 12.197, 6.588], [10.743, 3.434, 6.657], [7.9, 4.937, 0.705], [5.122, 5.762, 0.736], [5.213, 2.175, 2.534], [4.152, 10.289, 6.356], [0.167, 10.12, 9.535], [6.092, 11.021, 5.081], [8.565, 1.342, 3.447], [0.274, 10.681, 11.923], [1.147, 0.507, 0.358], [6.011, 1.869, 0.249], [2.947, 6.328, 1.366], [2.151, 3.005, 1.526], [2.323, 8.32, 2.614], [2.204, 5.2, 8.268], [0.745, 2.778, 6.666], [2.613, 1.496, 4.186], [11.56, 4.08, 9.7], [7.332, 7.125, 2.967], [11.421, 11.863, 8.099], [6.893, 5.525, 10.836], [3.245, 4.974, 3.99], [5.453, 9.856, 1.008], [6.76, 8.305, 11.955], [4.977, 8.695, 8.089], [9.102, 3.096, 2.035]]}}, "structure_relaxed_by_dft": {"cubic_cell_side_angstrom": 12.302, "positions_angstrom": {"C": [[1.874, 10.263, 8.783], [2.129, 4.764, 2.376], [0.558, 8.188, 9.786], [9.85, 2.305, 0.479], [0.895, 5.08, 9.618], [6.866, 2.319, 5.76], [2.474, 6.527, 11.751], [10.63, 5.758, 10.323], [1.998, 9.66, 11.894], [4.104, 11.571, 10.577], [12.115, 2.499, 10.67], [3.719, 8.43, 9.543], [12.009, 7.603, 0.239], [6.505, 5.638, 1.999], [5.663, 6.731, 11.483], [10.481, 3.166, 8.564], [2.134, 3.779, 7.041], [12.266, 4.71, 0.303], [0.512, 1.977, 1.318], [3.338, 1.73, 2.465], [3.984, 5.517, 9.006], [9.534, 6.0, 0.965], [2.557, 3.342, 11.948], [1.751, 6.918, 7.159]], "Si": [[6.604, 5.23, 6.919], [4.716, 6.383, 7.405], [11.646, 2.887, 0.14], [3.559, 0.607, 9.442], [10.179, 1.595, 5.287], [0.066, 7.67, 2.187], [2.027, 8.36, 8.581], [10.935, 1.551, 9.53], [8.81, 2.589, 9.32], [11.041, 6.034, 12.128], [4.957, 11.98, 12.17], [3.994, 6.822, 10.476], [1.525, 4.911, 11.449], [10.145, 5.852, 6.246], [5.778, 9.138, 3.383], [3.192, 0.059, 1.405], [5.607, 4.446, 3.252], [1.746, 1.955, 10.812], [6.544, 1.053, 4.323], [3.075, 10.082, 10.322], [10.957, 9.047, 0.808], [7.507, 1.608, 7.508], [5.401, 3.119, 6.685], [8.76, 7.762, 1.112], [3.08, 9.891, 1.138], [1.229, 7.961, 11.556], [7.195, 4.105, 4.964], [2.597, 11.6, 7.686], [3.637, 8.635, 4.544], [8.387, 6.565, 7.715], [7.77, 10.578, 6.627], [3.284, 3.339, 5.691], [0.286, 5.264, 2.106], [9.8, 0.534, 1.418], [10.247, 5.081, 2.564], [11.841, 0.924, 2.472], [5.195, 4.158, 9.738], [12.164, 6.76, 7.071], [7.366, 8.824, 8.18], [8.897, 6.462, 9.964], [8.497, 8.835, 10.33], [8.846, 5.713, 4.289], [4.462, 3.624, 11.879], [8.288, 2.664, 11.749], [12.031, 6.598, 9.379], [5.357, 2.015, 8.721], [0.374, 1.049, 4.671], [0.666, 0.388, 6.884], [3.092, 6.676, 5.746], [9.323, 12.283, 6.912], [10.732, 3.495, 6.747], [7.926, 4.929, 0.854], [5.132, 5.743, 0.712], [5.241, 2.16, 2.551], [4.127, 10.277, 6.307], [0.168, 10.109, 9.577], [6.095, 11.015, 5.048], [8.726, 1.327, 3.433], [0.318, 10.649, 11.94], [1.219, 0.466, 0.271], [6.003, 1.829, 0.24], [2.975, 6.319, 1.346], [2.164, 2.977, 1.507], [2.327, 8.277, 2.588], [2.228, 5.12, 8.285], [0.695, 2.785, 6.631], [2.698, 1.469, 4.268], [11.578, 4.106, 9.75], [7.324, 7.176, 2.956], [11.23, 11.86, 8.299], [6.944, 5.425, 10.84], [3.27, 4.952, 3.956], [5.486, 9.829, 0.945], [6.795, 8.26, 11.902], [4.941, 8.653, 8.036], [9.095, 3.142, 2.006]]}}, "run_times": ["melt and quenches on learned NEPs in LAMMPS, and an anneal on PET-MAD-S 1.6, 6 runs (100 atoms): 2,053 to 4,016 s each on 4 vCPUs (AMD EPYC, Intel Xeon).", "r²SCAN+rVV10 relaxation in VASP, 6 runs (100 atoms): 324 to 1,252 s each on 16 vCPUs (AMD EPYC, Intel Xeon).", "r²SCAN response to a field in VASP, 2 runs (100 atoms): 2,156 to 3,114 s each on 16 vCPUs (AMD EPYC).", "a step, with no result: 9,570 s on 16 vCPUs (AMD EPYC).", "r²SCAN+rVV10 force constants in VASP, 2 runs (100 atoms): 546 to 787 s each on 16 vCPUs (AMD EPYC).", "r²SCAN+rVV10 elastic constants in VASP, 6 runs (100 atoms): 694 to 1,505 s each on 16 vCPUs (AMD EPYC, Intel Xeon).", "HSE06 levels in VASP, 4 runs (100 atoms): 107 to 153 s each on 16 vCPUs (AMD EPYC).", "r²SCAN optical spectrum in VASP, 4 runs (100 atoms): 352 to 585 s each on 16 vCPUs (AMD EPYC, Intel Xeon).", "r²SCAN response to a field in VASP, with no result, 2 runs: 49 to 107 s each on 16 vCPUs (AMD EPYC, Intel Xeon)."]}